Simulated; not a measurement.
{"material": "Fm-3m ThSe(100) on P4/mmm FePt(001)", "family": "joints between two conductors", "design": {"substrate": "FePt", "film": "ThSe", "fit": 1}, "method": "One abrupt interface between two stoichiometric slabs in vacuum, at 0 K, with the film strained to the substrate. Indices are on the axes of each space group's standard setting. Each crystal was relaxed beforehand in r²SCAN+rVV10 in VASP. The learned potential PET-MAD ranked its faces and endings, and with D3 chose the arrangement, and but for magnetic metals and some other magnets set the film's thinning and inner displacements and each slab's far face, which DFT holds as they are. r²SCAN+rVV10 in our DFT code (PAW, 480 eV, dipole correction) relaxed up to 6 Å on each side of the interface, and the same atoms of each slab alone, for up to three pairs of endings. The values are those of the pair with the highest work of separation less the cost of its two cuts, which is the potential's less what the bare slabs gain in DFT.", "check_against_measurements": {"summary": "The works were compared with published values for 30 pairs. The 6 pairs of solid elements, whose values rest on estimated surface energies, were 0.27 J/m² off (root mean square), but the 24 of a metal on a carbide, nitride or boride, mostly measured as liquid drops and then raised by 28% (the median by which the solid metals' calculated surface energies exceed their liquids' measured surface tensions), were 1.3 J/m² too high on average, and their differences hardly beat predicting none (1.15 against 1.26 J/m²). The work functions of 41 faces, nearly all of elements, were 0.31 eV off, and 0.11 eV too low on average. Works between other compounds, and the distance, are unchecked. About a fifth of the library was added after this comparison: most of its magnets, ordered alloys and semimetals, every crystal of over 24 atoms, and those with Pr, Nd or a noble gas.", "properties": {"work of separation": {"bar": "missed, with an error in a change of 1.18 J/m², against a bar of 0.45 and 1.44 for predicting no change", "least_change_taken_as_resolved": "1.45 J/m²"}, "contact potential": {"bar": "missed, with an error in a change of 0.41 eV, against a bar of 0.30 and 0.82 for predicting no change", "least_change_taken_as_resolved": "0.45 eV"}}}, "warnings": ["Nothing tests how far the two crystals would react in time, or whether this interface could be grown. Other faces, endings or oxygen contents can give very different values."], "substrate": {"formula": "FePt", "space_group": "P4/mmm", "lattice_lengths_A": [2.727, 2.727, 3.709], "face": "(001)", "cells_in_the_ending": 1, "outer_planes_before_relaxing": "Pt, Fe at 1.9 Å", "on_the_relaxed_bare_face": "each element's outermost atom lies at a depth of 0.0 Å for Pt and 1.8 Å for Fe", "bare_work_function_eV": 5.2}, "film": {"formula": "ThSe", "space_group": "Fm-3m", "lattice_lengths_A": [5.926, 5.926, 5.926], "face": "(100)", "cells_in_the_ending": 1, "outer_planes_before_relaxing": "ThSe, ThSe at 3.0 Å", "on_the_relaxed_bare_face": "each element's outermost atom lies at a depth of 0.0 Å for Se and 0.5 Å for Th", "note": "The lattice lengths are the unstrained crystal's, and the bare levels the strained film's.", "bare_work_function_eV": 2.58}, "fit": "2 cells of ThSe(100) on 5 of FePt(001), with [010] along [120], in 37.2 Å² and 56 atoms; the film is strained by +2.9% and +2.9% in the plane and −0.9% along its normal", "values": {"work_of_separation_J_per_m2": 3.14, "shortest_distance_across_A": 2.69, "contact_potential_eV": -2.62}, "standard_errors": {}, "definitions": {"work_of_separation_J_per_m2": "The energy to part the interface into two relaxed slabs, with the film still strained.", "shortest_distance_across_A": "The shortest distance between an atom of the substrate and one of the film.", "contact_potential_eV": "The film's work function less the substrate's, on the bare faces that join."}, "search": ["the learned potential PET-MAD, with D3's dispersion, relaxed 32 placings of 2 pairs of endings, and has a work of separation of 2.85 J/m² for this one", "FePt ends, before relaxing and in one cell of its face, in Pt, Fe at 1.9 Å", "ThSe ends, before relaxing and in one cell of its face, in ThSe, ThSe at 3.0 Å", "the potential has no spin, and was given Cr in place of Fe", "in the search, ferromagnetic FePt kept its bulk's structure throughout"], "other_endings": ["in the same DFT with FePt ending in Fe, Pt at 1.9 Å, which ranks 0.69 J/m² behind: contact potential −1.96 eV and work of separation 2.49 J/m², with a bare work function of 4.54 eV for FePt and Th–Fe nearest across (its joined cell's furthest atom, of Th, moved 0.25 Å)"], "bonding": "shortest distance across 2.69 Å (Th–Pt, the film's atom first); contacts within 1.17 times their covalent radii and 0.7 Å of both atoms' shortest: Th–Pt 16.1 per nm² at 2.69–3.01 Å, Se–Pt 5.4 per nm² at 2.92 Å", "structure": {"cell_A": [[2.727, 5.454, 0.0], [-5.454, 2.727, 0.0], [0.0, 0.0, 38.4]], "symbols": "Fe Pt Fe Pt Fe Pt Fe Pt Fe Pt Fe Pt Fe Pt Fe Pt Fe Pt Fe Pt Fe Pt Fe Pt Fe Pt Fe Pt Fe Pt Fe Pt Fe Pt Fe Pt Fe Pt Fe Pt Th Se Th Se Th Se Th Se Th Se Th Se Th Se Th Se", "substrate_atoms": 40, "positions_from_the_learned_potential_A": [[-2.73, 2.73, 6.82], [-1.36, 4.09, 8.67], [-2.73, 2.73, 10.53], [-1.36, 4.09, 12.38], [-2.73, 2.73, 14.24], [-1.36, 4.09, 16.09], [-2.73, 2.73, 17.94], [-1.36, 4.09, 19.8], [-2.73, 5.45, 6.82], [-1.36, 6.82, 8.67], [-2.73, 5.45, 10.53], [-1.36, 6.82, 12.38], [-2.73, 5.45, 14.24], [-1.36, 6.82, 16.09], [-2.73, 5.45, 17.94], [-1.36, 6.82, 19.8], [0.0, 0.0, 6.82], [-4.09, 4.09, 8.67], [0.0, 0.0, 10.53], [-4.09, 4.09, 12.38], [0.0, 0.0, 14.24], [-4.09, 4.09, 16.09], [0.0, 0.0, 17.94], [-4.09, 4.09, 19.8], [-0.0, 2.73, 6.82], [1.36, 4.09, 8.67], [-0.0, 2.73, 10.53], [1.36, 4.09, 12.38], [-0.0, 2.73, 14.24], [1.36, 4.09, 16.09], [-0.0, 2.73, 17.94], [1.36, 4.09, 19.8], [-0.0, 5.45, 6.82], [-1.36, 1.36, 8.67], [-0.0, 5.45, 10.53], [-1.36, 1.36, 12.38], [-0.0, 5.45, 14.24], [-1.36, 1.36, 16.09], [-0.0, 5.45, 17.94], [-1.36, 1.36, 19.8], [2.38, 5.44, 31.09], [-0.35, 6.82, 31.58], [-3.26, 1.71, 28.53], [-0.53, 0.37, 28.31], [-0.67, 0.78, 25.48], [-3.5, 1.88, 25.39], [-3.19, 2.18, 22.18], [-0.68, 0.38, 22.61], [-1.71, 4.07, 31.09], [1.01, 2.73, 31.58], [0.84, 3.08, 28.53], [-1.9, 4.46, 28.31], [-1.91, 4.44, 25.44], [0.92, 3.34, 25.38], [0.63, 3.08, 22.17], [-1.88, 4.87, 22.56]], "relaxed_positions_A": [[-2.73, 2.73, 6.82], [-1.36, 4.09, 8.67], [-2.73, 2.73, 10.53], [-1.36, 4.09, 12.38], [-2.73, 2.73, 14.24], [-1.36, 4.09, 16.07], [-2.64, 2.74, 17.98], [-1.35, 4.1, 19.91], [-2.73, 5.45, 6.82], [-1.36, 6.82, 8.67], [-2.73, 5.45, 10.53], [-1.36, 6.82, 12.38], [-2.73, 5.45, 14.24], [-1.37, 6.82, 16.12], [-2.75, 5.34, 17.9], [-1.4, 6.8, 19.6], [0.0, 0.0, 6.82], [-4.09, 4.09, 8.67], [0.0, 0.0, 10.53], [-4.09, 4.09, 12.38], [0.0, 0.0, 14.24], [-4.09, 4.09, 16.07], [0.02, 0.12, 17.9], [-4.09, 4.09, 19.83], [0.0, 2.73, 6.82], [1.36, 4.09, 8.67], [0.0, 2.73, 10.53], [1.36, 4.09, 12.38], [0.0, 2.73, 14.24], [1.37, 4.09, 16.12], [-0.09, 2.73, 17.98], [1.4, 4.11, 19.6], [0.0, 5.45, 6.82], [-1.36, 1.36, 8.67], [0.0, 5.45, 10.53], [-1.36, 1.36, 12.38], [0.0, 5.45, 14.24], [-1.37, 1.37, 16.07], [0.0, 5.46, 17.91], [-1.38, 1.36, 19.91], [2.37, 5.51, 31.12], [-0.36, 6.89, 31.62], [-3.27, 1.79, 28.57], [-0.55, 0.44, 28.34], [-0.7, 0.75, 25.52], [-3.44, 2.05, 25.38], [-3.34, 2.26, 22.02], [-0.78, 0.54, 22.64], [-1.72, 4.15, 31.12], [1.0, 2.8, 31.62], [0.82, 3.16, 28.57], [-1.91, 4.53, 28.34], [-2.03, 4.74, 25.51], [0.72, 3.43, 25.38], [0.62, 3.23, 22.02], [-1.94, 4.96, 22.63]], "largest_force_eV_per_A": 0.055}, "run_times": ["structure search with the learned potential PET-MAD and D3 (56 atoms): 100 s on 16 vCPUs (AMD EPYC).", "r²SCAN+rVV10 relaxation of a slab in our DFT code, 5 runs (16 to 56 atoms): 37 to 1,693 s each on 16 vCPUs (AMD EPYC).", "r²SCAN+rVV10 single point of a slab in our DFT code, 5 runs (16 to 56 atoms): 65 to 309 s each on 16 vCPUs (AMD EPYC, Intel Xeon)."]}